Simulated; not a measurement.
{"formula": "Cs2CePd3F12", "space_group": "R-3m", "property": "effective masses", "method": {"name": "r²SCAN without spin–orbit coupling or phonons, as the bare bands' conductivity masses, averaged over each edge's carriers at 300 K", "program": "The DFT code and BoltzTraP2 26.3.1"}, "notes": ["A carrier's mass is the harmonic mean over directions.", "The distance to the next band is the least at one k-point, among the states within 0.1 eV of the edge.", "A density-of-states mass gives the effective density of states at 300 K, and can lie under the conductivity mass where a band isn't parabolic.", "Spin–orbit coupling splits a degenerate valence top, and can make the holes' density-of-states mass lighter.", "Values are capped at 50 mₑ. A heavier mass is only rough, and the interpolation's noise can make it far too light.", "Coordinates of k are in the reciprocal axes of the conventional cell.", "The remaining notes are on the crystal's structure and ground state.", "In our tests on compounds of Rh, Ir, Pd, Pt or Au with oxygen or a halogen, the gap in r²SCAN was typically 30 to 50% narrower than HSE06's, which may itself be too wide."], "caution": "Some of these results are doubtful; see the notes after them.", "values": {"electron_mass_mₑ": 28, "electron_masses_by_direction_mₑ": {"in the ab plane": 19, "along c": "over 50"}, "electron_density_of_states_mass_mₑ": 23, "effective_density_of_conduction_states_at_300_K_per_cm3": 2.8e+21, "conduction_bottom_at": "near k = (0.32, 0.36, 0.5)", "distance_to_the_next_conduction_band_eV": 0.01, "hole_mass_mₑ": 5.2, "hole_masses_by_direction_mₑ": {"in the ab plane": 3.5, "along c": "over 50"}, "hole_density_of_states_mass_mₑ": 8.7, "effective_density_of_valence_states_at_300_K_per_cm3": 6.4e+20, "valence_top_at": "zone-boundary point k = (0, 0, 1.5)", "distance_to_the_next_valence_band_eV": 0.0}, "structure": {"cell": {"a": 6.842, "c": 24.776}, "sites": [["Cs", "6c", 0, 0, 0.38], ["Ce", "3a", 0, 0, 0], ["Pd", "9d", 0.5, 0, 0.5], ["F", "18h", 0.1396, 0.8604, 0.1969], ["F", "18h", 0.1528, 0.8472, 0.9526]], "relaxed_in": "r²SCAN", "starting_structure": "a calculated one from the Alexandria database"}, "ground_state": {"method": "r²SCAN", "program": "dft", "energy_above_hull_meV_per_atom": 92, "magnetic_order": "none"}, "notes_on_the_results": {"notes": ["Electrons, whose edge lies at a point near k = (0.32, 0.36, 0.5): 18.6 mₑ in the ab plane and 1500 along c, with a harmonic mean of 27.7. Their density-of-states mass, with all bands and valleys, is 23.3 mₑ. At the edge's own wavevector, the next band lies 0.39 eV higher. Among the states within 0.1 eV of the edge, that vertical distance falls to about 0.01 eV.", "Holes, whose edge lies at the zone-boundary point k = (0, 0, 1.5): 3.52 mₑ in the ab plane and 110 along c, with a harmonic mean of 5.19. Their density-of-states mass, with all bands and valleys, is 8.68 mₑ. Two bands meet at the edge, to within 5 meV.", "HSE06 puts the conduction bottom at zone-boundary point k = (0, 0.5, 1), so the electrons' masses may differ from these.", "The gap of these bands, 1.28 eV, is well under HSE06's with spin–orbit coupling, 3.04, so their edges may be other states than the real ones, or have other shapes.", "The conduction band may be cerium's 4f, which r²SCAN misplaces."], "on_the_method": {"known_error": "We have no test on bands as narrow as its electrons' and holes', whose masses depend strongly on the functional, and whose real carriers often hop as small polarons."}}, "run_times": {"this_property": ["r²SCAN single point with band energies, 2 runs (18 atoms, 36 k-points): 14 s (bands at 1 k-point) and 28 s (bands at 28 k-points) on 4 vCPUs (Intel Xeon).", "r²SCAN single point with band energies, 3 runs (18 atoms, 36 k-points): from 7 s (bands at 101 k-points) to 1.8 min (bands at 320 k-points) on 16 vCPUs, summing to 2.6 min.", "BoltzTraP2, band interpolation and Boltzmann transport (18 atoms, 7 bands, 89 irreducible k-points): 4 s on 4 vCPUs (Intel Xeon).", "Together these used 45 vCPU-minutes."]}}